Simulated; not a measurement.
{"formula": "KMnBi", "space_group": "P4/nmm", "property": "lattice thermal conductivity", "of": {"temperature_K": 600}, "method": {"name": "the phonons' Boltzmann equation with three-phonon, four-phonon and isotope scattering but none by spins, and wave-like tunnelling between branches, on forces from r²SCAN+rVV10", "program": "The DFT code, phono3py 4.13 and FourPhonon 1.3, with our own scripts for the force constants", "known_error": "In our tests near 300 K, some in PBEsol, crystals that were too anharmonic for this method or had imaginary modes came out at 0.3 to 4 times the measured value."}, "notes": ["The crystal is taken as perfectly ordered, and any mixing of its elements on one kind of site, as in a solid solution, would usually lower the conductivity, and greatly if their masses differ widely.", "The forces are those of the antiferromagnetic state that was calculated, at 0 K. Heat that the spins carry is left out, and so is their scattering of phonons. That scattering would lower the lattice's part, above all where the spins are disordered. In our test at 300 K, MnF₂, MnO and MnTe, and NiO and Fe₂O₃ with a U, came out at 0.7 to 1.4 times their measured conductivities, but Cr₂O₃ at 3.4 times.", "Wavevectors q are in the reciprocal axes of the conventional cell.", "The vibrations are calculated without spin–orbit coupling, which can shift them with such heavy atoms.", "The remaining notes are on the crystal's structure and ground state.", "The ground state's two gaps alone don't show whether spin–orbit coupling has inverted the bands.", "Without spin–orbit coupling, the gap in r²SCAN+rVV10 of a compound of Pb, Bi or Po can be far wider than the real one, as it is in PbTe and Bi₂Te₃.", "With spin–orbit coupling a gap in r²SCAN+rVV10 is usually too narrow, unless the bands are inverted, so it needn't be nearer the real one than the gap without.", "r²SCAN+rVV10 can choose the wrong magnetic order, or give one to a crystal that really has none."], "caution": "Some of these results are doubtful; see the notes after them.", "structure": {"origin_choice": 2, "cell": {"a": 4.718, "c": 8.254}, "sites": [["K", "2c", 0.25, 0.25, 0.346], ["Mn", "2a", 0.75, 0.25, 0], ["Bi", "2c", 0.25, 0.25, 0.8011]], "relaxed_in": "r²SCAN+rVV10", "starting_structure": "a calculated one from the Materials Project"}, "values": {"conductivity_W_per_m_K": null}, "ground_state": {"method": "r²SCAN+rVV10", "program": "dft", "energy_above_hull_meV_per_atom": 0, "magnetic_order": "antiferromagnetic"}, "notes_on_the_results": {"notes": ["The conductivity isn't settled, since in displacements as large as thermal motion's at 600 K the cubic forces are 33.0% of the harmonic ones, and we trust force constants of the lattice at rest only up to 30%. Its phonons' widths are on average 3.3% of their frequencies. The fitted force constants give no imaginary phonon.", "The solution itself came to 1.27 W/(m K), as a mean over directions. That and the figures below may be far off, and count as no values. In our tests, crystals that were too anharmonic mostly came out at 0.4 to 0.9 times their measured conductivities, but CuI at 4 times. The force constants were fitted to the forces in 108 randomly displaced supercells, with Born charges found by perturbation theory with PBEsol+U, on the crystal as relaxed in that, with a U of 3.9 eV on Mn.", "By direction, the solution came to 1.58 W/(m K) in the plane of a and b, and 0.65 along c.", "The heat capacity is 1.34 MJ/(m³ K). In displacements as large as classical thermal motion's, the cubic forces are 33% of the harmonic ones. The strongest bonds set that figure, which says little of a loosely held atom. Over all the modes, most of which carry little heat, the phonons' widths are on average 3.3% of their frequencies, and would be 2.1% without four-phonon scattering. Four-phonon collisions make 15% of the scattering of those that carry the heat.", "Half of the heat is carried by phonons below 29 cm⁻¹, and nine tenths below 68, in a spectrum that reaches 184. Half is carried by free paths of over 20 nm, in modes that hold 1.2% of the heat capacity. Half is carried by phonons that are faster than 1.5 km/s, and half by those that live longer than 12 ps. These medians follow whichever modes still carry the heat, so more scattering can raise them. Those figures are of the mean over directions. In the worst one, half of the heat is carried by modes that hold 0.14% of the heat capacity, and the carriers' velocities have a median component that way of 1.1 km/s, and their lifetimes a median of 31 ps. In the best, those are 0.92%, 1.2 km/s and 12 ps.", "By frequency, in steps of 20 cm⁻¹ from zero, the shares of the heat are 33, 39, 17, 4, 1 and 3%, with 3% above 120. By branch, counted from the lowest at each wavevector, the first 6 carry 31, 27, 29, 2, 5 and 1%, and the other 12 together 6%.", "These are the 8 modes with the largest shares of the heat on this mesh of 2,025 wavevectors, each with its number of equivalent wavevectors, its frequency, speed and lifetime, and their joint share: branch 3 at q = (1/15, 0, 0), ×4, 15 cm⁻¹, 3.1 km/s, 80 ps, 5.5%; branch 3 at q = (1/15, 0, 1/9), ×8, 18 cm⁻¹, 2.7 km/s, 49 ps, 4.2%; branch 1 at q = (1/15, 0, 0), ×4, 7 cm⁻¹, 1.4 km/s, 230 ps, 3.3%; branch 2 at q = (1/15, 1/15, 1/9), ×8, 16 cm⁻¹, 2.0 km/s, 50 ps, 2.0%; branch 1 at q = (1/15, 0, 1/9), ×8, 11 cm⁻¹, 1.6 km/s, 63 ps, 1.9%; branch 2 at q = (0, 0, 1/9), ×2, 6 cm⁻¹, 1.3 km/s, 310 ps, 1.7%; branch 1 at q = (0, 0, 1/9), ×2, 6 cm⁻¹, 1.3 km/s, 310 ps, 1.7%; branch 3 at q = (2/15, 1/15, 1/9), ×16, 32 cm⁻¹, 2.5 km/s, 14 ps, 1.5%. The modes nearest Γ also stand for the longer waves that the mesh misses, so their shares, and those of the lowest frequencies, depend on the mesh.", "It would be 20% higher without four-phonon scattering, the same with one isotope of each element, and 2% lower by relaxation times, which treat every collision as resisting the flow. Tunnelling between modes gives 4% of it, or 0.05 W/(m K), which is left out of the shares of the heat above. Our own correction for the longest sound waves, which phono3py's mesh samples poorly, gives 11% of the conductivity. In grains of 100 nm, whose walls scatter every phonon, it is 0.91 W/(m K), or 72% as much. That includes 0.05 W/(m K) of tunnelling, which was calculated again with the walls' scattering added to the modes' widths. Of the heat in those grains, tunnelling aside, half is carried below 35 cm⁻¹ and nine tenths below 80, and the lowest three branches carry 81%. With tunnelling, the conductivity within such a grain is 1.17 W/(m K) along a, 1.17 along b and 0.40 along c. Tunnelling isn't calculated again for the mean values without four-phonon scattering and with one isotope of each element, but is held at 0.05 W/(m K).", "By the fitted force constants, the lowest optical mode at Γ is 52 cm⁻¹, moving the atoms mostly perpendicular to c, with 80% of its kinetic energy on Bi and 14% on Mn; and the lowest mode of the waves that double the cell, at Z, is 19 cm⁻¹, moving the atoms mostly perpendicular to c, with 72% of its kinetic energy on Bi and 19% on Mn. Under 40 cm⁻¹ the fit can be off by tens of cm⁻¹, and can hide a weak instability. A mode can be low because its atoms are heavy, so these shares needn't show which atom is held most loosely.", "A separate calculation of its harmonic spectrum, by frozen waves, found no imaginary mode at its own wavevectors."]}, "run_times": {"this_property": ["Drawing of randomly displaced supercells: 1 s on 4 vCPUs (AMD EPYC).", "r²SCAN+rVV10 single point, 112 runs (spin-polarised): from 8 s (18 atoms, 12 k-points) to 2.1 min (30 atoms, 3×3×3 k-mesh) on 16 vCPUs, summing to 41 min.", "PBEsol+U single point, 5 runs (6 atoms, spin-polarised): from 8 s (36 k-points, light settings) to 29 s (256 k-points) on 4 vCPUs (Intel Xeon), summing to 77 s.", "PBEsol+U relaxation (6 atoms, 100 k-points, spin-polarised, 5 steps): 28 s on 4 vCPUs (Intel Xeon).", "PBEsol+U search for the lowest filling of the orbitals (6 atoms, 18 k-points, spin-polarised, light settings): 7 s on 4 vCPUs (Intel Xeon).", "PBEsol+U single point with band energies, 6 runs (6 atoms, 192 k-points, spin-polarised): from 22 s (bands at 6 k-points) to 42 s (bands at 73 k-points) on 4 vCPUs (Intel Xeon), summing to 2.6 min.", "PBEsol+U DFPT permittivity and Born charges with their ground state (6 atoms, 192 k-points, 2,560-point non-uniform k-mesh for the field's response in a reduced basis, spin-polarised): 4.3 min on 16 vCPUs (Intel Xeon).", "phono3py and FourPhonon, phonon Boltzmann transport with three-phonon scattering and randomly sampled four-phonon processes, after a fit of force constants to given forces (6 atoms, 2,025 three-phonon q-points): 3.4 min on 16 vCPUs (AMD EPYC).", "Together these used 13 vCPU-hours."]}}